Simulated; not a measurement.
{"formula": "Hf2Pt3Zn2", "space_group": "C2/m", "property": "optical response and colour of a metal", "method": {"name": "r²SCAN", "program": "dft", "known_error": "In our tests on 21 metals, its reflectance near 633 nm missed the measured one by 4 percentage points in the median, but by 19 to 28 in copper, TiN and AuAl₂, and in an earlier test by 38 in VN."}, "notes": ["The spectrum is that of independent particles, without local fields or spin–orbit coupling. The free electrons' damping isn't calculated, but taken as 0.1 eV. The transitions between bands are smeared by 0.1 eV, and their lifetimes, which would smooth peaks and dips, are left out.", "A reflectance is a flat surface's at normal incidence, and the colour is that of its mirror reflection in daylight. They and ε are means over polarisations. The film is free-standing and has that mean ε, and the sunlight is AM1.5G. The sphere is far smaller than the wavelength, and a value for a range is a mean over photon energy. The dip is the lowest clear local minimum from 390 to 750 nm, and its place is only rough.", "The lowest plasmon is taken as the first energy at which ε₁ rises through zero with an ε₂ under 2, or under 5 if that zero is sharp. The strongest peak of energy loss can lie far higher. Over 8 eV ε₁ often grazes zero, so the plasmon can be many eV wide, and another zero could have counted. Its energy hasn't been tested against measurement."], "structure": {"cell": {"a": 7.925, "b": 4.702, "c": 7.403, "beta": 119.82}, "sites": [["Hf", "4i", 0.4195, 0, 0.171], ["Pt", "2a", 0, 0, 0], ["Pt", "4i", 0.2013, 0, 0.7486], ["Zn", "4i", 0.1941, 0, 0.3983]], "relaxed_in": "r²SCAN", "starting_structure": "a calculated one from the Alexandria database"}, "values": {"unscreened_plasma_energy_of_free_electrons_eV": 3.37, "least_unscreened_plasma_energy_over_polarisations_eV": 3.1, "polarisation_of_plasmon_and_onset": "in the direction in which the crystal conducts best", "lowest_plasmon_eV": 12.42, "interband_onset_eV": null, "reflectance_percent": {"450 nm": 41, "550 nm": 50, "633 nm": 52, "650 nm": 52}, "permittivity_at_633_nm": {"ε1": 0.74, "ε2": 18}, "dip_in_reflectance": {"wavelength_nm": 400, "reflectance_percent": 35}, "interband_ε2": {"0.5 eV": 51, "0.75 eV": 49, "1 eV": 37, "1.25 eV": 27, "1.5 eV": 25, "2 eV": 17, "3 eV": 9.7, "5 eV": 13}, "colour_CIELAB": {"L*": 76, "a*": -2, "b*": 9, "C*": 9}, "sunlight_absorbed_by_an_opaque_piece_percent": 45, "daylight_through_a_10_nm_film_percent": 28, "width_of_hyperbolic_range_eV": 0.0, "absorption_of_a_small_sphere_in_water_um2_per_um3": {"400 to 700 nm": 18, "700 to 1350 nm": 5.2}, "mean_interband_ε2_from_800_to_2500_nm": 37}, "ground_state": {"method": "r²SCAN", "program": "dft", "energy_above_hull_meV_per_atom": 80, "magnetic_order": "none"}, "notes_on_the_results": {"notes": ["The free electrons' plasma energy is 3.37 eV (3.7 nearly perpendicular to the ab plane, 3.3 along b and 3.1 at 4° from a). The plasmon is given for light polarised in the direction in which the crystal conducts best. That polarisation's ε₁ first rises through zero at 1.82 eV, but with an ε₂ of 15 that is too damped to count as a plasmon. The lowest zero that is sharp, or has little loss, is the plasmon at 12.42 eV.", "Up to 8 eV, the mean ε₂ of the transitions between bands has a local peak of 15 at 5.3 eV. For light polarised in the direction in which the crystal conducts best, the ε₂ of the transitions between bands is already over 1 at 0.3 eV, the lowest energy that is looked at, so no onset is given. A clear window, in which it stays under 1 just above the plasmon, is looked for only where the plasmon lies under 5 eV.", "At 633 nm, by axis, ε is −3.0 + 14i nearly perpendicular to the bc plane, −0.34 + 19i along b and 5.5 + 19i at 4° from c. Depending on the polarisation, the reflectance runs from 50 to 53%, a contrast of 3 points.", "The absorption of a small sphere of it in water has no strong, clear peak between 0.5 and 5 eV. The sphere's plasmon needs ε₁ near −3.5 and a small ε₂.", "From 0.43 eV to 2.74 eV, ε₁ is negative for one polarisation and positive for another, and that is the widest of several such stretches. But to count as hyperbolic it has to be larger in size than ε₂ in both, and no such range is 0.05 eV wide. Within that stretch it comes nearest at 1.04 eV, where ε is −15 + 43i at 57° from c and 11 + 34i at 28° from a."]}, "run_times": {"this_property": ["r²SCAN single point with independent-particle optics (7 atoms, 576 k-points, 144-point k-mesh for the optics, 127 bands, k·p interpolation between the k-points): 81 s on 4 vCPUs (AMD EPYC)."]}}